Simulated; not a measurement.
{"formula": "CaAu5Ga", "space_group": "I-4m2", "property": "relaxed structure and formation energy", "method": {"name": "r²SCAN", "program": "dft", "known_error": "On alloys and other crystals with few anions or none in our tests, it missed measured formation enthalpies by 0.05 eV per atom and volumes by 1.5% on average. Its competing phases and elements may have used any of our builds. Put on one zero, their energies agreed within 0.13 meV per atom in nine of ten, but about one magnetic run in fifty ended in another state."}, "notes": ["A learned potential took the relaxation's first steps, and DFT finished it. No distortion of lower symmetry was looked for, except any that an order of spins or orbitals brings, so the crystal may be unstable against one.", "The values with spin–orbit coupling rest on a further run, with no atom moved. All the others leave it out.", "The hull is built from a list of measured and predicted phases of these elements, in the same method. Most of those were relaxed by a learned potential and then loosely by DFT, which in a few left the potential's cell as it was.", "In our tests the cohesive energies of 22 transition metals missed by 0.4 eV per atom on average, and a compound carries its elements' errors in proportion.", "The states at the Fermi level are averaged over about 0.1 eV.", "A label such as Au1 counts that element's sites, in the structure's order.", "The formation energy is relative to fcc Ca, fcc Au and α-Ga.", "Our list of phases has no other structure of this formula, so none was compared."], "caution": "Some of these results are doubtful; see the notes after them.", "structure": {"cell": {"a": 7.118, "c": 5.275}, "sites": [["Ca", "2a", 0, 0, 0], ["Au", "2c", 0, 0.5, 0.25], ["Au", "8g", 0.3034, 0.3034, 0], ["Ga", "2d", 0, 0.5, 0.75]], "relaxed_in": "r²SCAN", "before_relaxation": {"source": "a calculated one, made by putting other elements into a structure from the Materials Project or the Crystallography Open Database and relaxing it with the learned potential PET-OMat", "space_group": "I-4m2", "cell": {"a": 7.185, "c": 5.34}, "sites": [["Ca", "2a", 0, 0, 0], ["Au", "2c", 0, 0.5, 0.25], ["Au", "8g", 0.304, 0.304, 0], ["Ga", "2d", 0, 0.5, 0.75]]}}, "values": {"formation_energy_eV_per_atom": -0.435, "energy_above_hull_meV_per_atom": 14, "cohesive_energy_eV_per_atom": 3.58, "band_gap_eV": 0.0, "states_at_fermi_level_per_eV_per_atom": 0.33, "unenhanced_sommerfeld_coefficient_mJ_per_K2_per_mol_of_atoms": 0.78, "density_g_per_cm3": 13.6, "volume_Å3_per_atom": 19.09, "magnetic_order": "none", "formation_energy_with_spin_orbit_eV_per_atom": -0.441, "band_gap_with_spin_orbit_eV": 0.0, "states_at_fermi_level_with_spin_orbit_per_eV_per_atom": 0.33, "dimensions_of_bonding": 3, "is_polar": false, "nearest_neighbours_Å": {"Au–Ga": 2.64, "Au–Au": 2.8, "Ca–Au": 3.05}, "neighbours": {"Ca": "12 Au (4 at 3.05 and 8 at 3.30 Å)", "Au1": "2 Ga at 2.64 Å and 8 Au at 2.89 Å", "Au2": "6 Au (2 at 2.80, 2 at 2.85 and 2 at 2.89 Å), 2 Ga at 2.89 Å and 3 Ca (1 at 3.05 and 2 at 3.30 Å)", "Ga": "10 Au (2 at 2.64 and 8 at 2.89 Å)"}, "shortest_distances_of_other_pairs_Å": {"Ca–Ga": 3.8}, "lowest_mixture_of_other_formulas": [{"formula": "Ca2Au9Ga3", "space_group": "C2/c", "share_of_atoms": 0.667, "formation_energy_eV_per_atom": -0.48, "structure_is_from": "Alexandria"}, {"formula": "CaAu6", "space_group": "C2/c", "share_of_atoms": 0.333, "formation_energy_eV_per_atom": -0.388, "structure_is_from": "OQMD"}], "energy_above_that_mixture_meV_per_atom": 14}, "notes_on_the_results": {"notes": ["In a separate calculation of its elastic constants at 0 K, a strain lowered the structure's energy, so it came out mechanically unstable. These values are for it undistorted.", "No lower state came from starting with parallel spins."]}, "run_times": {"relaxation_and_ground_state": ["The learned potential PET-MAD, first guess at the structure, which DFT may not use (7 atoms): 11 s on 4 vCPUs (AMD EPYC).", "r²SCAN single point, 5 runs (7 atoms): from 14 s (256 k-points, light settings) to 44 s (256 k-points, spin-polarised, light settings) on 4 vCPUs (Intel Xeon), summing to 2.1 min.", "r²SCAN relaxation (7 atoms, 7×7×7 k-mesh, 6 steps): 56 s on 4 vCPUs (Intel Xeon).", "r²SCAN single point with band energies (7 atoms, 320 k-points, bands at 216 k-points): 1.7 min on 4 vCPUs (Intel Xeon).", "r²SCAN single point with density of states (7 atoms, 6×6×6 k-mesh, 12×12×12 k-mesh for the density of states): 55 s on 4 vCPUs (Intel Xeon).", "r²SCAN+SOC single point with density of states (7 atoms, 6×6×6 k-mesh, 12×12×12 k-mesh for the density of states): 40 s on 16 vCPUs (Intel Xeon).", "Together these used 34 vCPU-minutes."]}}